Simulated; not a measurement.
{"formula": "Y3CuO6", "space_group": "P-1", "property": "point defect", "of": {"defect": "interstitial H"}, "method": {"name": "HSE06 supercell at one k-point, with the atoms held where r²SCAN left them after a search in PBEsol, and corrected for its size", "program": "VASP 6.6.1, with our DFT code for the band gap and the permittivities, and pydefect 0.10.1 for the correction", "known_error": "This sort of defect wasn't checked systematically, but donors' levels deeper than 0.1 eV were 0.3 eV from measured ones on average, and anion vacancies' 0.5 eV."}, "notes": ["Charges from +1 to −1 were calculated, in a supercell of 60 atoms whose images lie 9.9 Å apart. There, at one mean-value k-point, away from Γ, VASP relaxed ten defect structures with PBEsol, and then, with r²SCAN, the best at each charge that the defect held. A relaxation stops, often at its first step in the second functional, once it is predicted to gain under 4 meV more in the first or 8 meV in the second, and that gain is counted. One that runs out of steps may have up to 50 meV left. The size correction (after Kumagai and Oba) uses a static permittivity of 12 to 21 by axis.", "Only its likeliest places were calculated, so a lower one may have been missed. Only the nearest neighbours are listed, so longer bonds may be left out.", "The remaining notes are on the crystal's structure and ground state.", "In our tests on oxides and fluorides of Cu or Ag that is beyond divalent, the gap in r²SCAN was typically 45 to 65% narrower than HSE06's, which may itself be too wide."], "values": {"host_band_gap_eV": 2.26, "stable_charges": [1, 0], "transition_levels": [{"charges": "+1/0", "above_valence_band_eV": 0.97, "below_conduction_band_eV": 1.29}]}, "structure": {"cell": {"a": 3.579, "b": 5.394, "c": 6.826, "alpha": 91.11, "beta": 102.29, "gamma": 91.53}, "sites": [["Y", "1a", 0, 0, 0], ["Y", "2i", 0.3908, 0.468, 0.73], ["Cu", "1b", 0, 0, 0.5], ["O", "2i", 0.1236, 0.8049, 0.302], ["O", "2i", 0.1499, 0.2904, 0.388], ["O", "2i", 0.4798, 0.7428, 0.9788]], "relaxed_in": "r²SCAN", "starting_structure": "a calculated one from the Open Quantum Materials Database"}, "ground_state": {"method": "r²SCAN", "program": "our DFT code", "energy_above_hull_meV_per_atom": 20, "magnetic_order": "none"}, "notes_on_the_results": {"notes": ["VASP then ran HSE06 on two of the defect's structures and on the perfect cell, with the atoms held. Those are the states that were stable in r²SCAN or might become so, and the hybrid hasn't tested any other charge. The valence-band top is the perfect cell's highest level, moved by r²SCAN's step from its k-point to the true top, and the gap of 2.3 eV is HSE06's by our DFT code.", "As the Fermi level rises through the gap, the defect's charge goes from +1 to 0. (+1/0) lies 0.97 eV above the valence-band top and 1.29 eV below the conduction-band bottom. No negative state was found to be stable in the gap.", "Counting from the valence-band top, the study from r²SCAN's energies, in the same gap, has (+1/0) at 1.45 eV.", "At a charge of +1, it has 1 O at 0.98 Å. At a charge of 0, with one unpaired electron and 69% of the atoms' spin on one Cu, it has 1 O at 0.98 Å."]}, "run_times": {"this_property": ["Our DFT code, r²SCAN single point (10 atoms, 84 k-points): 9 s on 4 vCPUs (AMD EPYC).", "Our DFT code, HSE06 single point with band energies (10 atoms, 128 k-points, bands at 1 k-point): 2.6 min on 16 vCPUs (AMD EPYC).", "Our DFT code, r²SCAN single point with band energies (10 atoms, 144 k-points, bands at 4 k-points): 10 s on 4 vCPUs (AMD EPYC).", "Our DFT code, r²SCAN DFPT Γ-point phonons, permittivity and Born charges with their ground state (10 atoms, 192 k-points, further k-points of its own for the field's response): 38 s on 16 vCPUs (Intel Xeon).", "pydefect, finite-size charge corrections, 11 runs: 2 to 3 s each on 4 vCPUs, summing to 25 s.", "Its runs, timed or not, include those on the perfect crystal, and the semilocal search for the defect's structures."]}}